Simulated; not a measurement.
{"formula": "NpZrN2Te", "space_group": "P2_1/m", "property": "band gap", "method": {"name": "HSE06, without phonons or spin–orbit coupling", "program": "dft", "known_error": "We have no test on such magnets, and in our tests on four magnetic dioxides of actinides HSE06 missed the measured gap by 0.3 eV on average."}, "notes": ["Whether the gap is direct is judged in the zone of the magnetic cell, which is twice as large as the crystal's primitive cell and folds its bands.", "Spin–orbit coupling, which is left out, splits a partly filled f shell, and may change this gap markedly.", "The remaining notes are on the crystal's structure and ground state.", "A partly filled 5f shell has several states in r²SCAN, and a calculation can end in one that is up to 0.1 eV per atom above the lowest, with another gap and another ranking of the magnetic orders.", "The ground state's moments on neptunium are the spins alone, without the orbital moments that spin–orbit coupling brings. The real moments on neptunium, and their order, may be quite different, or they may vanish.", "r²SCAN puts the filled 5f levels of neptunium too high and the empty ones too low, so the real gap may be much wider than r²SCAN's.", "r²SCAN can choose the wrong magnetic order, or give one to a crystal that really has none."], "caution": "The crystal's structure or ground state is in some doubt; see the notes after the results.", "values": {"band_gap_eV": 1.52, "gap_type": "indirect", "least_direct_gap_eV": 1.55, "band_gap_with_spin_orbit_eV": null}, "structure": {"cell": {"a": 6.79, "b": 4.022, "c": 7.574, "beta": 107.91}, "sites": [["Np", "2e", 0.1746, 0.25, 0.4269], ["Zr", "2e", 0.138, 0.25, 0.9112], ["N", "2e", 0.9747, 0.25, 0.6186], ["N", "2e", 0.9925, 0.25, 0.1197], ["Te", "2e", 0.5414, 0.25, 0.2346]], "relaxed_in": "r²SCAN", "starting_structure": "a calculated one from the Alexandria database"}, "ground_state": {"method": "r²SCAN", "program": "dft", "energy_above_hull_meV_per_atom": 0, "band_gap_eV": 0.69, "band_gap_with_spin_orbit_eV": 0.63, "magnetic_order": "antiferromagnetic"}, "notes_on_the_results": {"notes": ["HSE06 with spin–orbit coupling isn't set up here for magnets. The change that the coupling makes in r²SCAN would leave a gap of 1.46 eV, but what it does to this partly filled shell there needn't hold in HSE06.", "The remaining notes are on the crystal's structure and ground state.", "In its magnetic order, a distortion strains the crystal by up to 0.3%, which is averaged out in the structure that is given."]}, "run_times": {"this_property": ["HSE06 single point with band energies, 2 runs (20 atoms, 3×3×3 k-mesh, bands at 12 k-points, spin-polarised): 19 to 52 min each on 16 vCPUs.", "PBEsol+U single point, 2 runs (20 atoms, 8 k-points, spin-polarised): 73 s to 6.0 min each on 4 vCPUs (Intel Xeon).", "PBEsol+U search for the lowest filling of the orbitals (20 atoms, 8 k-points, spin-polarised, light settings): 7.8 min on 4 vCPUs (Intel Xeon).", "Together these used 20 vCPU-hours."]}}